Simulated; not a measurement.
{"formula": "BaCuB2O5", "space_group": "C2", "property": "the electronic and static permittivities, Born charges and optical vibrations at Γ", "method": {"name": "the dielectric response, starting from the crystal as relaxed in r²SCAN+rVV10", "program": "our DFT code", "run_in": "PBEsol+U", "as_run": ["Perturbation theory here doesn't take r²SCAN+rVV10 with spin, so the crystal was relaxed again in PBEsol+U, with a U of 7 eV on Cu. Its cell is then 1.0% larger, and its gap on the k-mesh is 1.87 eV."], "in_general": "Perturbation theory gives the electronic permittivity and Born charges, without dispersion corrections. Where it can't take the ground state's functional, the crystal is relaxed in another. Harmonic vibrations give the ions' part. Against measurements, r²SCAN's electronic permittivity was typically 5% off (HSE06's 2%), at worst 31% high or 66% low, and the top frequency 3%. Across 120 crystals, r²SCAN's static permittivity was typically 4% off below 20, and 21% above. Our DFT code gives the electrons' response and force constants. A repeat uses VASP. Our own scripts take slopes where VASP gives only forces or Berry phases, impose symmetry and sum rules, find the modes, and apply Gonze and Lee's formulas.", "caveats": ["In our tests on other crystals, without a U, PBEsol's electronic permittivity was typically 10% above measurement, and more at narrow gaps."]}, "notes": ["Our DFT code calculated the response to a field and the vibrations at Γ by perturbation theory in PBEsol+U, for the relaxed crystal, in its magnetic order."], "values": {"electronic_permittivity": 3.48, "static_permittivity": 8.6, "refractive_index": 1.865, "birefringence": 0.312, "lowest_optical_vibration_at_Γ_in_cm⁻¹": 90, "highest_vibration_at_Γ_without_the_longitudinal_shift_in_cm⁻¹": 1335, "highest_vibration_at_Γ_with_the_longitudinal_shift_in_cm⁻¹": 1437}, "structure": {"cell": {"a": 6.475, "b": 9.129, "c": 3.941, "beta": 96.16}, "sites": [["Ba", "2a", 0, 0, 0], ["Cu", "2b", 0, 0.5904, 0.5], ["B", "4c", 0.1791, 0.3044, 0.4028], ["O", "2b", 0, 0.2337, 0.5], ["O", "4c", 0.1866, 0.7248, 0.7615], ["O", "4c", 0.2145, 0.4489, 0.4696]], "relaxed_in": "r²SCAN+rVV10", "starting_structure": "a measured one from the Crystallography Open Database"}, "notes_on_the_results": {"notes": ["Perturbation theory here doesn't take r²SCAN+rVV10 with spin, so the crystal was relaxed again in PBEsol+U, with a U of 7 eV on Cu. Its cell is then 1.0% larger, and its gap on the k-mesh is 1.87 eV. In our tests on other crystals, without a U, PBEsol's electronic permittivity was typically 10% above measurement, and more at narrow gaps.", "Electronic permittivity ε∞, with the ions held: 3.98 along b, and from 2.84 to 3.62 in the plane of a and c, with a mean of 3.48. Well below the gap and above the vibrations, the mean gives a refractive index of 1.865, and the birefringence is 0.312.", "Born charges in e, as means over directions: Ba +2.71 (principal values +2.51, +2.65 and +2.97), Cu +1.88 (principal values +0.90, +2.37 and +2.37), B +2.10 (principal values +0.42, +2.64 and +3.24), O1 −1.69 (principal values −2.80, −1.56 and −0.72), O2 −1.83 (principal values −2.87, −1.41 and −1.20), O3 −1.72 (principal values −2.49, −1.56 and −1.11).", "Static permittivity, with the ions free and the cell held: 10.6 along b, and from 6.79 to 8.37 in the plane of a and c, with a mean of 8.57. Of the 5.09 that the ions add to the mean, 1.35 comes from the vibration at 90 cm⁻¹ (kinetic energy 53% Ba, 24% Cu and 19% O), 0.63 from that at 127 cm⁻¹ (36% O, 31% Ba and 26% Cu) and 0.49 from that at 196 cm⁻¹ (81% O and 11% Cu). The polar vibrations' mean frequency, weighted by what each adds and taken over inverse squares, is 130 cm⁻¹.", "Optical vibrations at Γ, without the longitudinal shift, run from 90 to 1335 cm⁻¹, and number 24. The lowest one's kinetic energy is 53% Ba, 24% Cu and 19% O, and the highest one's 75% B and 25% O. With the field that a long polar wave brings, the highest frequency in any direction is 1437 cm⁻¹."]}, "run_times": {"this_calculation": ["Our DFT code, PBEsol+U single point, 4 runs (18 atoms, spin-polarised): from 12 s (24 k-points, light settings) to 60 s (45 k-points) on 4 vCPUs (Intel Xeon), summing to 2.0 min.", "Our DFT code, PBEsol+U single point (18 atoms, 160 k-points, spin-polarised): 31 s on 16 vCPUs (Intel Xeon).", "Our DFT code, PBEsol+U search for the lowest filling of the orbitals, 2 runs (18 atoms, 12 k-points, spin-polarised, light settings): 7 to 11 s each on 4 vCPUs (Intel Xeon).", "Our DFT code, PBEsol+U relaxation (18 atoms, 45 k-points, spin-polarised, 8 steps): 24 s on 16 vCPUs (AMD EPYC).", "Our DFT code, PBEsol+U single point with band energies, 2 runs (18 atoms, 160 k-points, spin-polarised): 18 s (bands at 21 k-points) and 28 s (bands at 89 k-points) on 16 vCPUs (AMD EPYC).", "Our DFT code, PBEsol+U DFPT Γ-point phonons, permittivity and Born charges with their ground state (18 atoms, 63 k-points, 192-point k-mesh for the field's response in a reduced basis, spin-polarised): 19 min on 16 vCPUs (Intel Xeon).", "Together these used 5.6 vCPU-hours."]}}